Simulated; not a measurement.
{"formula": "RbKI2", "space_group": "R-3m", "property": "band gap", "method": {"name": "HSE06, without phonons or spin–orbit coupling, but for the values that name the coupling", "program": "dft"}, "notes": ["The change that spin–orbit coupling makes to the gap is from HSE06 made self-consistent with it."], "values": {"band_gap_eV": 4.96, "gap_type": "direct", "valence_top_at": "Γ", "conduction_bottom_at": "Γ", "least_direct_gap_eV": 4.96, "band_gap_with_spin_orbit_eV": 4.62, "least_direct_gap_with_spin_orbit_eV": 4.62}, "structure": {"cell": {"a": 5.052, "c": 24.837}, "sites": [["Rb", "3a", 0, 0, 0], ["K", "3b", 0, 0, 0.5], ["I", "6c", 0, 0, 0.246]], "relaxed_in": "r²SCAN+rVV10", "starting_structure": "a calculated one from the Alexandria database"}, "ground_state": {"method": "r²SCAN+rVV10", "program": "dft", "energy_above_hull_meV_per_atom": 1, "band_gap_eV": 4.49, "band_gap_with_spin_orbit_eV": 4.17, "magnetic_order": "none"}, "notes_on_the_results": {"on_the_method": {"known_error": "In our tests on ten ionic halides to which it gave 4 to 6 eV, HSE06 was 1.1 to 2.6 eV narrower than the measured band gap."}}, "run_times": {"this_property": ["HSE06 single point, 2 runs (4 atoms): 4 s (25 k-points) and 8 s (32 k-points) on 16 vCPUs.", "HSE06+SOC single point (4 atoms, 25 k-points): 13 s on 16 vCPUs (AMD EPYC).", "Together these used 6.7 vCPU-minutes."]}}